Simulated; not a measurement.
{"formula": "PbGe4O9", "space_group": "P321", "property": "band gap under pressure", "method": {"name": "r²SCAN, from cells of slightly less and more volume with the shape and atoms relaxed, at 0 K", "program": "dft", "known_error": "In our tests of r²SCAN on nine mostly stiff crystals without moments, the gap's dE/d ln V was on average 1.0 eV from the measured one and its dE/dP 7 meV per GPa, though a soft crystal's error per GPa can be many times that."}, "notes": ["The slopes leave out spin–orbit coupling, which can change them.", "The remaining notes are on the crystal's structure and ground state.", "The gap in r²SCAN is typically 20 to 30% too narrow, by our tests.", "With spin–orbit coupling a gap in r²SCAN is usually too narrow, so it needn't be nearer the real one than the gap without."], "caution": "Some of these results are doubtful; see the notes after them.", "values": {"gap_slope_with_pressure_meV_per_GPa": null, "gap_slope_with_log_volume_eV": null, "least_direct_gap_slope_with_log_volume_eV": null, "hydrostatic_bulk_modulus_GPa": 102}, "structure": {"cell": {"a": 11.427, "c": 4.765}, "sites": [["Pb", "3e", 0.3263, 0, 0], ["Ge", "1a", 0, 0, 0], ["Ge", "2d", "1/3", "2/3", 0.1113], ["Ge", "3f", 0.8196, 0, 0.5], ["Ge", "6g", 0.1493, 0.6587, 0.6021], ["O", "3f", 0.5124, 0, 0.5], ["O", "6g", 0.0608, 0.1537, 0.2374], ["O", "6g", 0.1084, 0.7837, 0.7065], ["O", "6g", 0.1803, 0.5793, 0.882], ["O", "6g", 0.2501, 0.5115, 0.333]], "relaxed_in": "r²SCAN", "starting_structure": "a measured one from the Crystallography Open Database"}, "ground_state": {"method": "r²SCAN", "program": "dft", "energy_above_hull_meV_per_atom": 23, "band_gap_eV": 4.12, "band_gap_with_spin_orbit_eV": 3.74, "magnetic_order": "none"}, "notes_on_the_results": {"notes": ["With 2% less and more volume (steps of 0.02 in ln V), and the shape and atoms relaxed, the pressure changes by +2.12 and −1.95 GPa, which is a bulk modulus of 102 GPa. Each 1% of volume changes a by 0.38% and c by 0.25%.", "The r²SCAN gap changes by +96 meV when squeezed and by −129 meV when stretched. Those make no single slope. The squeezed side alone gives a dE/d ln V of −4.79 eV and the stretched side −6.47, and neither counts as a result.", "The least direct gap changes by +97 meV when squeezed and by −115 meV when stretched. Those make no single slope. The squeezed side alone gives a dE/d ln V of −4.87 eV and the stretched side −5.73, and neither counts as a result.", "Its elastic constants didn't settle whether the structure is mechanically stable, and these results are for it with its symmetry kept.", "The remaining notes are on the crystal's structure and ground state.", "The ground state's band edges weren't searched for again with spin–orbit coupling, so its gap with that may be too wide."]}, "run_times": {"this_property": ["r²SCAN relaxation in a fixed cell, 5 runs (42 atoms, 96 k-points): from 36 s (1 step) to 96 s (6 steps) on 16 vCPUs (Intel Xeon), summing to 5.7 min.", "r²SCAN single point with band energies, 3 runs (42 atoms, 20 k-points): from 19 s (bands at 32 k-points) to 44 s (bands at 31 k-points) on 16 vCPUs, summing to 97 s.", "Together these used 1.9 vCPU-hours."]}}